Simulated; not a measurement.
{"formula": "Eu3Bi2S4F4", "space_group": "I4/mmm", "property": "surface energy and work function", "of": {"face": "(0 0 1)", "termination": "BiS, with S at 2.56 Å beneath it as cut"}, "method": {"name": "r²SCAN+rVV10 on a slab", "program": "dft", "known_error": "In our r²SCAN tests on four faces of Fe and Ni, work functions were 0.25 to 1.0 eV too low, and Fe's mean surface energy matched measurement; other magnets' are untested."}, "notes": ["The slab was started in the crystal's magnetic order, and no other was tried at the face.", "The surface stress is rough: in our test on one face of a metal, it went from 0.8 to 1.9 N/m with the mesh and the thickness.", "The moments are sizes, for each element's outermost atoms, however deep those lie. Each is within a sphere whose radius is about 0.4 of its atom's shortest bond, so a change in that bond at the face changes the value by that alone.", "The cut breaks 12.2 Bi–S (3.24 Å) bonds per nm², for the two new faces together.", "The slab is bare and stoichiometric. A learned potential (PET-OMat) chose its cut and starting positions, from which r²SCAN+rVV10 relaxed it. A reconstruction may have been missed, and no other thickness was tried.", "The values leave out spin–orbit coupling.", "The remaining notes are on the crystal's structure and ground state.", "r²SCAN puts Eu's filled 4f levels too high, which narrows the gap of a compound of divalent Eu or closes it, and its volume can be 5% too small."], "caution": "Some of these results are doubtful; see the notes after them.", "structure": {"cell": {"a": 4.044, "c": 32.041}, "sites": [["Eu", "2a", 0, 0, 0], ["Eu", "4e", 0, 0, 0.4076], ["Bi", "4e", 0, 0, 0.1994], ["S", "4e", 0, 0, 0.1194], ["S", "4e", 0, 0, 0.3005], ["F", "8g", 0, 0.5, 0.0427]], "relaxed_in": "r²SCAN+rVV10", "starting_structure": "a calculated one from the Open Quantum Materials Database", "slab": {"atoms": 13, "thickness_A": 16.0, "surface_cell": {"a": 4.04, "b": 4.04, "gamma": 90.0}}}, "values": {"surface_energy_J_per_m2": 0.33, "work_function_eV": 3.15, "tensile_surface_stress_averaged_over_directions_N_per_m": 0.0, "outer_atoms_move_out_from_slab_middle_A": {"Bi": -0.08, "S": -0.13}, "moment_within_spheres_of_topmost_atoms_μB": {"Eu": 6.64}, "their_moment_within_spheres_in_the_crystal_μB": {"Eu": 6.64}}, "ground_state": {"method": "r²SCAN+rVV10", "program": "dft", "energy_above_hull_meV_per_atom": 16, "magnetic_order": "ferromagnetic", "kind_of_order_is_decided_in_this_method": false}, "notes_on_the_results": {"notes": ["The atoms of so soft a crystal can stay where the learned potential left them, with forces under the limit, so the outer atoms' moves are unsure.", "The remaining notes are on the crystal's structure and ground state.", "The magnetic order is undecided, since the lowest states are too close to rank with confidence.", "r²SCAN+rVV10 can choose the wrong magnetic order in a metal."]}, "run_times": {"this_property": ["The learned potential PET-OMat, first guess at the structure, which DFT may not use (13 atoms): 11 s on 4 vCPUs (Intel Xeon).", "The learned potential PET-OMat, screening and relaxations of candidate slabs, 4 runs: from 98 s (at most 96 atoms, 1 face) to 4.7 min (at most 136 atoms, 1 face) on 16 vCPUs, summing to 13 min.", "r²SCAN+rVV10 relaxation in a fixed cell, 3 runs (spin-polarised, cell with vacuum): from 16 s (13 atoms, 81 k-points, 4 steps) to 18 min (78 atoms, 15 k-points, 8 steps) on 16 vCPUs (AMD EPYC), summing to 33 min.", "r²SCAN+rVV10 single point, 6 runs (spin-polarised): from 28 s (13 atoms, 196 k-points, cell with vacuum) to 21 min (78 atoms, 28 k-points, cell with vacuum) on 16 vCPUs, summing to 37 min.", "Together these used 22 vCPU-hours.", "These runs were for 3 cuts of its faces together."]}}